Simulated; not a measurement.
{"formula": "SnTe", "space_group": "Pnma", "property": "Seebeck coefficient against doping and temperature", "of": {"carriers": "holes"}, "method": {"name": "Boltzmann equation at a constant relaxation time, on r²SCAN's bands with spin–orbit coupling and without rVV10", "program": "The DFT code and BoltzTraP2 26.3.1", "known_error": "In our tests on 18 doped crystals with gaps under 1 eV in r²SCAN, it missed 76 measured coefficients by 24 μV/K in the median, and nine in ten by under 100. Our checks add no k-points between the lines that a note describes, so a value can occasionally be off by several times what they show, above all where many bands cross near an edge, as in a supercell."}, "notes": ["The undoped values hang on the gap, and the coefficient above all on the assumption that electrons and holes have the same relaxation time.", "Each mass is that of one parabolic band with as many holes and the same conductivity or Seebeck coefficient. Those are of the holes alone, and count the undoped crystal's own among them.", "The values without an axis are for grains of all orientations side by side.", "While one sign of carrier conducts, the coefficient depends on how the relaxation time changes with energy, and not on its length. The second set of values has scattering in proportion to the density of states, which in doped crystals missed measurements by more, nearly always falling short, and sometimes had the wrong sign.", "The highest power factor is sought among the dopings of 10¹⁷ to 10²¹ per cm³ that give the coefficient the carriers' own sign, and leave the Fermi level within 0.5 eV of the gap.", "Doping only moves the Fermi level in the static crystal's bands, which is crude at 10²¹ per cm³. Phonon drag and polarons are left out, and whether the crystal can be so doped or so heated isn't calculated."], "caution": "Some of these results are doubtful; see the notes after them.", "values": {"net_doping_per_cm3": [1e+18, 1e+19, 1e+20, 1e+21], "seebeck_coefficient_microvolt_per_K": {"300 K": [362, 205, 69, 24], "600 K": [-38, 194, 126, 47], "900 K": [-74, 8, 161, 76]}, "seebeck_coefficient_with_scattering_by_density_of_states_microvolt_per_K": {"300 K": [323, 157, 32, -62], "600 K": [null, 157, 71, -58], "900 K": [-63, -3, 90, -38]}, "seebeck_coefficient_by_axis_microvolt_per_K": {"a": {"300 K": [null, 194, 58, 50], "600 K": [-339, -145, 103, 86], "900 K": [-295, -287, 45, 116]}, "b": {"300 K": [395, 212, 76, 23], "600 K": [284, 286, 139, 50], "900 K": [233, 255, 188, 80]}, "c": {"300 K": [387, 202, 64, 16], "600 K": [285, 269, 116, 26], "900 K": [203, 225, 156, 55]}}, "conductivity_over_relaxation_time_1e18_per_ohm_m_s": {"300 K": [0.12, 1.1, 9.4, 42], "600 K": [0.82, 1.2, 8.7, 40], "900 K": [2.9, 2.8, 7.8, 37]}, "conductivity_over_relaxation_time_by_axis_1e18_per_ohm_m_s": {"a": {"300 K": [0.047, 0.37, 2.8, 12], "600 K": [1.3, 0.72, 2.5, 11], "900 K": [4.9, 3.7, 2.5, 11]}, "b": {"300 K": [0.15, 1.5, 14, 83], "600 K": [0.64, 1.6, 13, 77], "900 K": [2.1, 2.6, 12, 70]}, "c": {"300 K": [0.15, 1.4, 11, 30], "600 K": [0.55, 1.4, 10, 32], "900 K": [1.6, 2.1, 8.7, 31]}}, "undoped_seebeck_coefficient_microvolt_per_K": {"300 K": null, "600 K": -82, "900 K": -83}, "undoped_seebeck_coefficient_with_scattering_by_density_of_states_microvolt_per_K": {"300 K": null, "600 K": null, "900 K": -69}, "undoped_seebeck_coefficient_by_axis_microvolt_per_K": {"a": {"300 K": null, "600 K": -343, "900 K": -294}, "b": {"300 K": 374, "600 K": 268, "900 K": 229}, "c": {"300 K": 433, "600 K": 274, "900 K": 199}}, "undoped_conductivity_over_relaxation_time_1e18_per_ohm_m_s": {"300 K": null, "600 K": 0.83, "900 K": 2.9}, "undoped_conductivity_over_relaxation_time_by_axis_1e18_per_ohm_m_s": {"a": {"300 K": null, "600 K": 1.4, "900 K": 5.1}, "b": {"300 K": 0.026, "600 K": 0.57, "900 K": 2.0}, "c": {"300 K": 0.024, "600 K": 0.49, "900 K": 1.6}}, "undoped_carriers_of_each_sign_per_cm3": {"300 K": 1.5e+17, "600 K": 3.4e+18, "900 K": 1.3e+19}, "fermi_level_below_the_valence_band_top_eV": {"300 K": [-0.05, 0.02, 0.15, 0.46], "600 K": [-0.09, -0.03, 0.13, 0.43], "900 K": [-0.1, -0.07, 0.09, 0.4]}, "conductivity_mass_in_electron_masses": {"300 K": [0.26, 0.26, 0.3, 0.68], "600 K": [0.29, 0.29, 0.32, 0.71], "900 K": [0.34, 0.34, 0.37, 0.75]}, "seebeck_mass_in_electron_masses": {"300 K": [0.46, 0.47, 0.51, 0.81], "600 K": [0.49, 0.49, 0.52, 0.78], "900 K": [0.53, 0.54, 0.56, 0.88]}, "highest_power_factor_over_relaxation_time_1e10_W_per_m_K2_s": {"300 K": 5.2, "600 K": 14, "900 K": 23}, "doping_at_that_power_factor_per_cm3": {"300 K": 3e+19, "600 K": 9e+19, "900 K": 2e+20}, "seebeck_coefficient_at_that_power_factor_microvolt_per_K": {"300 K": 130, "600 K": 131, "900 K": 126}, "gap_of_these_bands_eV": 0.22}, "structure": {"cell": {"a": 12.256, "b": 4.429, "c": 4.748}, "sites": [["Sn", "4c", 0.12, 0.25, 0.0922], ["Te", "4c", 0.358, 0.25, 0.0112]], "relaxed_in": "r²SCAN+rVV10", "starting_structure": "a calculated one from the Open Quantum Materials Database"}, "ground_state": {"method": "r²SCAN+rVV10", "program": "dft", "energy_above_hull_meV_per_atom": 13, "magnetic_order": "none"}, "notes_on_the_results": {"notes": ["The undoped crystal's own electrons and holes change the coefficient by 10 μV/K or more up to 10¹⁸ per cm³ at 300 K, up to 10¹⁹ at 600 K and up to 10²⁰ at 900 K, and the second set's often at heavier doping and lower temperature too. Those values, of which some even have their sign reversed, hang on the gap, and on giving electrons and holes the same relaxation time. r²SCAN usually makes a gap too narrow. HSE06 gives these bands a gap of 0.37 eV.", "The bands have a gap of 0.22 eV, against a gap of 0.30 eV without spin–orbit coupling.", "The sums count the calculated bands' states within 1.2 eV of the band edges, with BoltzTraP2's limit on the Fermi function's argument (fd._FD_XMAX) set to 60. For the second set, our script finds the mean squared velocity at each energy in bins of 0.005 meV, on up to eight randomly shifted k-meshes.", "BoltzTraP2 interpolated the bands from 2,461 k-points that symmetry leaves distinct, and misses further points near the edges by about 3 meV. The crystal's lattice planes lie up to 12.3 Å apart, so each k-point near a band edge was put on a line of 12 across the zone, at right angles to those planes. As a check, the sums were repeated with lines of half as many, and with a Fourier series that is smoother from one line to the next, and on a coarser mesh of the interpolated bands, each time with other random shifts. That changes the given tables of Seebeck coefficients and conductivities by 5% or less, with a coefficient's size taken as at least 86 μV/K and at most 500. Any that it changes by over 5%, or doesn't give, is null, as is an axis's coefficient wherever its conductivity is. So is any mass or power factor that rests on one, or itself changes by over 10%, or whose best doping isn't settled.", "The remaining notes are on the crystal's structure and ground state.", "The crystal lies 13 meV per atom above another structure of this formula, a measured one (COD 4031692) in space group Fm-3m.", "In r²SCAN+rVV10, a gap as narrow as this crystal's is often half the real one, or less."]}, "run_times": {"this_property": ["r²SCAN single point, 2 runs (8 atoms): 8 s (40 k-points) and 15 s (168 k-points) on 4 vCPUs (AMD EPYC).", "r²SCAN single point with band energies (8 atoms, 100 k-points, bands at 121 k-points): 8 s on 16 vCPUs (AMD EPYC).", "r²SCAN single point with band energies, 3 runs (8 atoms, 100 k-points): from 12 s (bands at 26 k-points) to 14 s (bands at 10 k-points) on 4 vCPUs, summing to 38 s.", "r²SCAN+SOC single point with band energies, 12 runs (8 atoms, 72 k-points): from 16 s (bands at 40 k-points) to 2.5 min (bands at 227 k-points) on 16 vCPUs, summing to 15 min.", "BoltzTraP2, band interpolation and Boltzmann transport, 4 runs (8 atoms, 10 bands): from 79 s to 2.3 min (both of those: 2,461 irreducible k-points) on 4 vCPUs (AMD EPYC), summing to 7.7 min.", "Together these used 4.5 vCPU-hours."]}}